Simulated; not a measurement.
{"formula": "AlAs", "space_group": "P6_3mc", "property": "infrared spectrum", "method": {"name": "r²SCAN, from the harmonic vibrations at Γ and the Born charges", "program": "dft", "known_error": "In our tests of r²SCAN on 200 measured infrared and Raman lines of 41 crystals, half of the frequencies were within 1.6% and nine in ten within 7%, soft ones worst, but no intensity was compared with a measurement."}, "notes": ["By symmetry, the optical modes are 2E2, seen in Raman spectra alone; A1 + E1, seen in both Raman and infrared spectra; and 2B1, seen in neither.", "Only a few kinds of bond are examined in naming a mode's motion, so it may also stretch others.", "The lines are at their harmonic, transverse frequencies. Stability away from Γ wasn't calculated. Intensities are areas, averaged over directions and for a mole of the formula as it's written. A relative one has the largest as 100, and is null where symmetry forbids the line. Brackets give the direction of the field that is absorbed. Only the main shares of the kinetic energy are given.", "The remaining notes are on the crystal's structure and ground state.", "The gap in r²SCAN is typically 20 to 30% too narrow, by our tests."], "values": {"infrared_active_lines": 2, "strongest_line_cm-1": 357, "its_intensity_km_per_mol": 439, "total_intensity_km_per_mol": 692, "highest_polar_longitudinal_frequency_cm-1": 398, "lines": [{"frequency_cm-1": 77, "symmetry": "E2", "relative_intensity": null, "raman_active": true, "kinetic_energy": "As 75%, Al 25%"}, {"frequency_cm-1": 216, "symmetry": "B1", "relative_intensity": null, "raman_active": false, "kinetic_energy": "As 98%"}, {"frequency_cm-1": 344, "symmetry": "E2", "relative_intensity": null, "raman_active": true, "kinetic_energy": "Al 75%, As 25%", "motion": "stretches Al–As"}, {"frequency_cm-1": 354, "symmetry": "A1 (∥ c)", "relative_intensity": 58, "raman_active": true, "kinetic_energy": "Al 74%, As 26%", "motion": "stretches Al–As"}, {"frequency_cm-1": 357, "symmetry": "E1 (⊥ c)", "relative_intensity": 100, "raman_active": true, "kinetic_energy": "Al 74%, As 26%", "motion": "stretches Al–As"}, {"frequency_cm-1": 366, "symmetry": "B1", "relative_intensity": null, "raman_active": false, "kinetic_energy": "Al 98%"}]}, "measured": ["Measured on AlAs (F-43m): zone-centre LO phonon 404 cm⁻¹ (300 K).", "Measured on AlAs (cubic, F-43m): zone-centre LO phonon 403.7 cm⁻¹ (298 K, Raman scattering).", "Measured on AlAs (F-43m): zone-centre LO phonon 400 cm⁻¹ (298 K)."], "structure": {"cell": {"a": 4.007, "c": 6.586}, "sites": [["Al", "2b", "1/3", "2/3", 0], ["As", "2b", "1/3", "2/3", 0.3744]], "relaxed_in": "r²SCAN", "starting_structure": "a calculated one from the Alexandria database"}, "ground_state": {"method": "r²SCAN", "program": "dft", "energy_above_hull_meV_per_atom": 6, "magnetic_order": "none"}, "notes_on_the_results": {"notes": ["The Born charges, as means over directions and each element's atoms, are 2.17 for Al and −2.17 for As.", "The remaining notes are on the crystal's structure and ground state.", "The crystal lies 6 meV per atom above another structure of this formula, a measured one (COD 1540257) in space group F-43m."]}, "run_times": {"this_property": ["r²SCAN DFPT Γ-point phonons, permittivity and Born charges with their ground state (4 atoms, 196 k-points, 600-point k-mesh for the density and further k-points of its own for the field's response): 38 s on 4 vCPUs (AMD EPYC)."]}}